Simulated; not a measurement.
{"formula": "K2Mg2AsP", "space_group": "P4mm", "property": "point defect", "of": {"defect": "Mg vacancy"}, "method": {"name": "HSE06 supercell at one k-point, with the atoms held where r²SCAN+rVV10 left them after a search in PBEsol, and corrected for its size", "program": "VASP 6.6.1, with our DFT code for the band gap and the permittivities, and pydefect 0.10.1 for the correction", "known_error": "This sort of defect wasn't checked systematically, but donors' levels deeper than 0.1 eV were 0.3 eV from measured ones on average, and anion vacancies' 0.5 eV; it binds localised holes less deeply than our study in r²SCAN, by up to 2 eV in the widest gaps."}, "notes": ["Charges from +4 to −2 were calculated, in a supercell of 48 atoms whose images lie 11.8 Å apart. There, at one mean-value k-point, away from Γ, VASP relaxed 27 defect structures with PBEsol, and then, with r²SCAN+rVV10, the best at each charge that the defect held. A relaxation stops, often at its first step in the second functional, once it is predicted to gain under 4 meV more in the first or 8 meV in the second, and that gain is counted. One that runs out of steps may have up to 50 meV left. The size correction (after Kumagai and Oba) uses a static permittivity of 8.2 to 11.2 by axis.", "At a charge of 0 or above, the vacancy's holes can bond the anions around it in many ways. So further starting structures brought those anions together, or moved one towards the empty site. The most promising new structures, if any, were also relaxed in r²SCAN+rVV10, and count where it finds them clearly lower. A still lower one isn't ruled out.", "The remaining notes are on the crystal's structure and ground state.", "The gap in r²SCAN+rVV10 is typically 20 to 30% too narrow, by our tests."], "caution": "Some of these results are doubtful; see the notes after them.", "structure": {"cell": {"a": 4.481, "c": 7.607}, "sites": [["K", "1a", 0, 0, 0], ["K", "1b", 0.5, 0.5, 0.2791], ["Mg", "2c", 0.5, 0, 0.645], ["As", "1a", 0, 0, 0.4495], ["P", "1b", 0.5, 0.5, 0.8278]], "relaxed_in": "r²SCAN+rVV10", "starting_structure": "a calculated one from the Open Quantum Materials Database"}, "values": {"host_band_gap_eV": 2.27, "stable_charges": [2, -1, -2], "transition_levels": [{"charges": "+2/-1", "above_valence_band_eV": 0.38, "below_conduction_band_eV": 1.88}, {"charges": "-1/-2", "above_valence_band_eV": 0.74, "below_conduction_band_eV": 1.52}]}, "ground_state": {"method": "r²SCAN+rVV10", "program": "our DFT code", "energy_above_hull_meV_per_atom": 2, "magnetic_order": "none"}, "notes_on_the_results": {"notes": ["VASP then ran HSE06 on five of the defect's structures and on the perfect cell, with the atoms held. Those are the states that were stable in r²SCAN or might become so, and the hybrid hasn't tested any other charge. The valence-band top is the perfect cell's highest level, moved by r²SCAN's step from its k-point to the true top, and the gap of 2.3 eV is HSE06's by our DFT code.", "As the Fermi level rises through the gap, the defect's charge goes from +2 to −1, then −2. (+2/−1) lies 0.38 eV above the valence-band top and 1.88 eV below the conduction-band bottom. It takes more than one electron at once (negative U), and there the charge +1 lies at most 0.76 eV higher (as −1 with free holes) and 0 lies 0.17 eV higher. (−1/−2) lies 0.74 eV above the valence-band top and 1.52 eV below the conduction-band bottom.", "Counting from the valence-band top, the study from r²SCAN+rVV10's energies, in the same gap, has (+2/−1) unsettled at 0.24 eV; (−1/−2) at 0.98 eV. That study's energy at a charge of −1 isn't plain r²SCAN's, whose self-interaction tends to spread a carrier. The trapped hole's energy is taken from its orbital, as calculated in the same structure without that carrier. Not all of that study's levels are settled.", "At a charge of −2, its 2 nearest P (at first 2.64 Å away) move about 0.2 Å outwards, its 2 nearest As (at first 2.69 Å away) move about 0.1 Å outwards, and its 4 nearest Mg (at first 3.17 Å away) move about 0.15 Å inwards. At a charge of −1, with one unpaired electron and 52% of the atoms' spin on one As, its 2 nearest P (at first 2.64 Å away) move about 0.15 Å outwards, its 2 nearest As (at first 2.69 Å away) move about 0.05 Å outwards, and its 4 nearest Mg (at first 3.17 Å away) move about 0.05 Å inwards. At a charge of +2, one As atom nearby moves 2.7 Å, into the empty site, and then has 2 P at 2.56 to 2.60 Å and 1 As at 2.73 Å.", "With self-interaction taken out, the study in r²SCAN traps a hole 0.98 eV from the valence-band top, at a charge of −1. Methods can differ by half an eV or more on such a carrier, even on one structure.", "These further numbers aren't settled. Another state at a charge of −1 isn't counted, since a carrier has a wide orbital, which in so small a cell gains too much by exchange with itself. If it is counted, then by HSE06's own states, at +2, 0, −1 and −2, (+2/−1) lies 0.38 eV above the valence-band top, and (−1/−2) lies 0.77 eV above the valence-band top. The energy of so spread a hole depends on the cell. At its one k-point, the perfect crystal's highest filled level lies 0.22 eV below the valence-band top, and the hole gains up to 0.11 eV by exchange with itself.", "At a charge of +2 it has in effect become As on Mg's site beside a vacancy of As. No barrier to that change was calculated, so a plain vacancy may persist, with other levels. Only the nearest neighbours are listed, so longer bonds may be left out."]}, "run_times": {"this_property": ["Our DFT code, r²SCAN single point, 2 runs (6 atoms): 7 s (75 k-points) and 12 s (294 k-points) on 4 vCPUs (Intel Xeon).", "Our DFT code, r²SCAN single point with band energies, 3 runs (6 atoms): from 5 s (128 k-points, bands at 4 k-points) to 18 s (75 k-points, bands at 64 k-points) on 4 vCPUs, summing to 29 s.", "Our DFT code, HSE06 single point with band energies (6 atoms, 75 k-points, bands at 2 k-points): 14 s on 16 vCPUs (AMD EPYC).", "Our DFT code, r²SCAN DFPT Γ-point phonons, permittivity and Born charges with their ground state (6 atoms, 100 k-points, further k-points of its own for the field's response): 39 s on 4 vCPUs (AMD EPYC).", "pydefect, finite-size charge corrections, 36 runs: 2 to 3 s each on 4 vCPUs (AMD EPYC), summing to 89 s.", "Its runs, timed or not, include those on the perfect crystal, and the semilocal search for the defect's structures."]}}